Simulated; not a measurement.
{"formula": "Cd3PCl3", "space_group": "P-3m1", "property": "electronic permittivity and Born charges", "method": {"name": "HSE06 perturbation theory, with the ions held, on the structure from r²SCAN+rVV10", "program": "dft", "known_error": "In our tests of HSE06 on 19 crystals without moments, the electronic permittivity was typically 2% from the measured one, and at worst 35% too low."}, "notes": ["The indices and the reflectance, at normal incidence, hold well below the gap and above the vibrations, and the polarisability is by Clausius and Mossotti's relation. A single permittivity is a mean over directions, and the single index and the reflectance follow from the mean electronic permittivity. The principal indices are listed lowest first, and the birefringence is their spread.", "Tensors have x along a and y in the plane of a and b, and a Born tensor is that of the atom at its site's listed position, with a row for each direction of the field. An element's sites are numbered in the structure's order.", "The structure's stability wasn't tested in HSE06.", "The remaining notes are on the crystal's structure and ground state.", "The gap in r²SCAN+rVV10 is typically 20 to 30% too narrow, by our tests."], "structure": {"cell": {"a": 7.633, "c": 7.101}, "sites": [["Cd", "1a", 0, 0, 0], ["Cd", "2d", "1/3", "2/3", 0.0073], ["Cd", "3f", 0.5, 0, 0.5], ["P", "2d", "1/3", "2/3", 0.3519], ["Cl", "6i", 0.1695, 0.8305, 0.8026]], "relaxed_in": "r²SCAN+rVV10", "starting_structure": "a calculated one from the Materials Project"}, "values": {"electronic_permittivity": 4.3, "refractive_index": 2.07, "principal_refractive_indices": [2.048, 2.048, 2.125], "birefringence": 0.077, "reflectance_below_the_gap": 0.122, "electronic_polarisability_Å3_per_formula_unit": 22.4, "electronic_permittivity_tensor": [[4.19, 0, 0], [0, 4.19, 0], [0, 0, 4.51]], "born_charges_e": [{"site": "Cd1", "mean": 2.78, "tensor": [[3.1, 0, 0], [0, 3.1, 0], [0, 0, 2.12]]}, {"site": "Cd2", "mean": 2.03, "tensor": [[1.73, 0, 0], [0, 1.73, 0], [0, 0, 2.64]]}, {"site": "Cd3", "mean": 1.68, "tensor": [[0.93, 0, 0], [0, 2.3, 0.1], [0, 0.02, 1.8]]}, {"site": "P", "mean": -1.28, "tensor": [[-1.24, 0, 0], [0, -1.24, 0], [0, 0, -1.37]]}, {"site": "Cl", "mean": -1.55, "tensor": [[-1.64, 0.26, 0.15], [0.26, -1.34, -0.09], [0.15, -0.09, -1.68]]}]}, "ground_state": {"method": "r²SCAN+rVV10", "program": "dft", "energy_above_hull_meV_per_atom": 4, "magnetic_order": "none"}, "run_times": {"this_property": ["HSE06 single point (14 atoms, 18 k-points): 15 s on 16 vCPUs (AMD EPYC).", "HSE06 DFPT permittivity and Born charges with their ground state (14 atoms, 18 k-points, further k-points of its own for the field's response): 63 s on 32 vCPUs (AMD EPYC).", "Together these used 38 vCPU-minutes."]}}